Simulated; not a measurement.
{"formula": "Cu2HfTe3", "space_group": "P2_1/m", "property": "refractive index and optical absorption", "method": {"name": "r²SCAN+rVV10 by independent particles, moved to HSE06's gap, without excitons, local fields, phonons or spin–orbit coupling", "program": "dft"}, "notes": ["Coordinates of k are in the reciprocal axes of the conventional cell.", "The remaining notes are on the crystal's structure and ground state.", "r²SCAN+rVV10 puts Cu's and Ag's filled d levels too high, so such a compound's gap is typically 0.6 to 1.1 eV too narrow, and can close."], "caution": "Some of these results are doubtful; see the notes after them.", "values": {"refractive_index_at_589_nm": null, "onset_of_direct_absorption_at_1_per_μm_eV": null}, "structure": {"cell": {"a": 7.625, "b": 3.962, "c": 10.569, "beta": 105.32}, "sites": [["Cu", "2e", 0.0422, 0.25, 0.4316], ["Cu", "2e", 0.5823, 0.25, 0.0865], ["Hf", "2e", 0.2322, 0.25, 0.7061], ["Te", "2e", 0.5893, 0.25, 0.8372], ["Te", "2e", 0.7238, 0.25, 0.4936], ["Te", "2e", 0.9391, 0.25, 0.1727]], "relaxed_in": "r²SCAN+rVV10", "starting_structure": "a calculated one from the Alexandria database"}, "ground_state": {"method": "r²SCAN+rVV10", "program": "dft", "energy_above_hull_meV_per_atom": 19, "magnetic_order": "none"}, "notes_on_the_results": {"notes": ["The unshifted direct gap is under 0.15 eV. The dipoles grow as one over that gap, and a shift doesn't shrink them, so the absorption near the edge can be far too high. So none of the figures in these notes is given as a value.", "Optical spectrum by independent particles, in the DFT code with r²SCAN+rVV10, without excitons, local fields, phonons or spin–orbit coupling. Every transition is moved up by 0.38 eV, which makes the least direct gap 0.52 eV, as in HSE06. The band gap in HSE06 is 0.48 eV, and without phonons nothing is absorbed between the two.", "The transition across r²SCAN+rVV10's least direct gap, at a point near k = (0.24, 0, −0.4), is weak: its Kane energy 2|p|²/m is 0.03 eV, as a mean over polarisations. The first one at that point whose mean Kane energy is 1 eV or more lies 0.51 eV higher.", "Averaged over polarisations, absorption reaches 1 per μm (10⁴ cm⁻¹) at 0.53 eV, which is 0.05 eV above the band gap of 0.48 eV, and 10 per μm at 1.08 eV. At 589 nm (2.10 eV) it is 13 per μm.", "Some polarisation reaches 1 per μm at 0.52 eV, and at 1.19 eV all of them do, a spread of 0.66 eV. The first polarisation lies along b and the last at 34° from c, 90° apart.", "Up to 8 eV, the mean ε₂, smoothed by 0.1 eV, has peaks of 5.9 at 0.7 eV, 7.1 at 1.2 eV, 12 at 3.1 eV and 9.5 at 6.0 eV.", "With the ions held, the mean permittivity is 14.20 in the static limit, for a long-wave index of 3.77 and a birefringence of 1.494. At 589 nm the mean refractive index is 3.57 (3.03 along b, 3.36 at 22° from c and 4.28 at 38° from a), with a birefringence of 1.242. That photon's energy lies above the direct gap, so the index there is the real part of a complex one, and can change fast with the wavelength. The mean index rises by 0.3131 from 656 to 486 nm, for an Abbe number of 8.2, which doesn't count, since the crystal absorbs at or near those wavelengths.", "Sunlight (AM1.5G) offers 66.8 mA/cm² above the band gap of 0.48 eV, of which a film 500 nm thick on a mirror, with no reflection at its front, absorbs 65.5. With only the radiative loss of a perfect absorber with that gap, the film's efficiency would be 13.5%.", "The shift exceeds the gap that it corrects, so the strength of the absorption near the edge is uncertain. Local fields would lower the index and the absorption most for light polarised perpendicular to its layers. If p, d or f levels of Te form a band edge, spin–orbit coupling mixes them, which can brighten a weak or forbidden transition, though not one that parity forbids, and can shrink the spread between polarisations.", "The remaining notes are on the crystal's structure and ground state.", "The crystal lies 19 meV per atom above another structure of this formula, a measured one (COD 1540222) in space group C2/m."], "on_the_method": {"known_error": "Our tests don't cover a spectrum that fails its checks."}}, "run_times": {"this_property": ["HSE06 single point with band energies, 3 runs (12 atoms, 48 k-points): from 35 s (bands at 9 k-points) to 45 s (bands at 10 k-points) on 16 vCPUs, summing to 2.0 min.", "HSE06 single point (12 atoms, 48 k-points): 18 s on 16 vCPUs (AMD EPYC).", "r²SCAN+rVV10 single point with independent-particle optics (12 atoms, 192 k-points, 179 bands, k·p interpolation between the k-points): 40 s on 16 vCPUs (AMD EPYC).", "r²SCAN+rVV10 single point with independent-particle optics (12 atoms, 192 k-points, 1 k-point for the optics, 26 empty bands): 23 s on 16 vCPUs (AMD EPYC).", "Together these used 53 vCPU-minutes."]}}